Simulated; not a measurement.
{"formula": "CuPtO4", "space_group": "P2_1/c", "property": "relaxed structure and formation energy", "method": {"name": "r²SCAN", "program": "our DFT code", "known_error": "On oxides and halides in our tests, it missed measured formation enthalpies by 0.07 eV per atom and volumes by 1% on average. Its competing phases and elements may have used any of our builds. Put on one zero, their energies agreed within 0.13 meV per atom in nine of ten, but about one magnetic run in fifty ended in another state."}, "notes": ["A learned potential took the relaxation's first steps, and DFT finished it. No distortion of lower symmetry was looked for, except any that an order of spins or orbitals brings, so the crystal may be unstable against one.", "The values with spin–orbit coupling rest on a further run, with no atom moved and the spins started along c. All the others leave it out. In our tests on six compounds, our DFT code and VASP differed by 0.01 eV per atom on average in the coupling's effect on the formation energy.", "The hull is built from a list of measured and predicted phases of these elements, in the same method. Most of those were relaxed by a learned potential and then loosely by DFT, which in a few left the potential's cell as it was.", "In our tests the cohesive energies of 22 transition metals missed by 0.4 eV per atom on average, and a compound carries its elements' errors in proportion.", "The states at the Fermi level are averaged over about 0.1 eV.", "A label such as O1 counts that element's sites, in the structure's order.", "The formation energy is relative to fcc Cu, fcc Pt and O₂ molecules.", "Our list of phases has no other structure of this formula, so none was compared.", "Without a U, r²SCAN can turn an insulating oxide or halide with moments into a metal.", "r²SCAN can give a metal moments that are too large, or that the real one lacks, and can choose the wrong order."], "caution": "Some of these results are doubtful; see the notes after them.", "structure": {"cell": {"a": 5.487, "b": 4.399, "c": 5.491, "beta": 112.27}, "sites": [["Cu", "2a", 0, 0, 0], ["Pt", "2d", 0.5, 0, 0.5], ["O", "4e", 0.1641, 0.2145, 0.3364], ["O", "4e", 0.3302, 0.728, 0.6682]], "relaxed_in": "r²SCAN", "before_relaxation": {"source": "a calculated one from the Alexandria database", "space_group": "P2_1/c", "cell": {"a": 5.506, "b": 4.398, "c": 5.587, "beta": 110.15}, "sites": [["Cu", "2a", 0, 0, 0], ["Pt", "2d", 0.5, 0, 0.5], ["O", "4e", 0.1707, 0.2262, 0.3493], ["O", "4e", 0.3261, 0.738, 0.6814]]}}, "values": {"formation_energy_eV_per_atom": -0.496, "energy_above_hull_meV_per_atom": 80, "cohesive_energy_eV_per_atom": 3.99, "band_gap_eV": 0.0, "states_at_fermi_level_per_eV_per_atom": 0.3, "unenhanced_sommerfeld_coefficient_mJ_per_K2_per_mol_of_atoms": 0.7, "density_g_per_cm3": 8.74, "volume_Å3_per_atom": 10.22, "magnetic_order": "ferrimagnetic", "kind_of_order_is_decided_in_this_method": true, "net_moment_μB_per_formula_unit": 1.0, "formation_energy_with_spin_orbit_eV_per_atom": -0.514, "band_gap_with_spin_orbit_eV": 0.0, "states_at_fermi_level_with_spin_orbit_per_eV_per_atom": 0.35, "dimensions_of_bonding": 3, "is_polar": false, "nearest_neighbours_Å": {"Cu–O": 1.95, "Pt–O": 1.95}, "neighbours": {"Cu": "6 O (2 at 1.95, 2 at 1.96 and 2 at 1.97 Å) [CuO₆ octahedron, angles 78 to 102°]", "Pt": "6 O (2 at 1.95, 2 at 1.96 and 2 at 1.98 Å) [PtO₆ octahedron, angles 78 to 102°]", "O1": "2 Cu at 1.95 and 1.96 Å and 1 Pt at 1.96 Å", "O2": "2 Pt at 1.95 and 1.98 Å and 1 Cu at 1.97 Å"}, "shortest_distances_of_other_pairs_Å": {"Cu–Pt": 3.06, "Cu–Cu": 3.52, "Pt–Pt": 3.52}, "lowest_mixture_of_other_formulas": [{"formula": "PtO2", "space_group": "Pnnm", "share_of_atoms": 0.5, "formation_energy_eV_per_atom": -0.625, "structure_is_from": "the Materials Project"}, {"formula": "Cu3O4", "space_group": "P2_1/c", "share_of_atoms": 0.389, "formation_energy_eV_per_atom": -0.668, "structure_is_by_analogy": true}, {"formula": "O2", "space_group": "C2/m", "share_of_atoms": 0.111, "formation_energy_eV_per_atom": -0.028, "structure_is_from": "the Materials Project"}], "energy_above_that_mixture_meV_per_atom": 80}, "notes_on_the_results": {"notes": ["Through its 6 O, Cu shares edges with 2 Pt, and corners with 4 Cu (Cu–O–Cu 128°) and 4 Pt. Through its 6 O, Pt shares edges with 2 Cu, and corners with 4 Cu and 4 Pt (Pt–O–Pt 127°).", "In its magnetic order, a distortion shifts atoms by up to 0.01 Å, which is averaged out in the structure that is given.", "It has no gap, as the valence and conduction bands overlap, by at least 0.38 eV.", "With spin–orbit coupling it has no gap, as the valence and conduction bands, of both spins together, overlap by at least 0.29 eV. Without it there is none, as they overlap by at least 0.38 eV. The two overlaps come from different k-points, so a change in them needn't all be the coupling's."]}, "run_times": {"relaxation_and_ground_state": ["The learned potential PET-MAD, first guess at the structure, which DFT may not use (12 atoms): 9 s on 4 vCPUs (AMD EPYC).", "Our DFT code, r²SCAN single point, 2 runs (12 atoms): 7 s (240 k-points, light settings) and 10 s (72 k-points, spin-polarised) on 4 vCPUs (AMD EPYC).", "Our DFT code, r²SCAN single point, 32 runs (spin-polarised): from 6 s (12 atoms, 216 k-points, light settings) to 67 s (12 atoms, 720 k-points) on 16 vCPUs, summing to 12 min.", "Our DFT code, r²SCAN relaxation, 7 runs (spin-polarised): from 28 s (12 atoms, 288 k-points, 6 steps) to 79 s (24 atoms, 168 k-points, 5 steps) on 16 vCPUs, summing to 5.8 min.", "Our DFT code, r²SCAN single point (12 atoms, 240 k-points, spin-polarised, light settings): 11 s on 16 vCPUs (AMD EPYC).", "Our DFT code, r²SCAN single point with band energies, 5 runs (12 atoms, 720 k-points, spin-polarised): from 24 s (bands at 17 k-points) to 68 s (bands at 42 k-points) on 16 vCPUs, summing to 4.0 min.", "Our DFT code, r²SCAN single point with density of states (12 atoms, 160 k-points, 1,280-point k-mesh for the density of states, spin-polarised): 34 s on 16 vCPUs (Intel Xeon).", "Our DFT code, r²SCAN+SOC single point with density of states (12 atoms, 160 k-points, 1,280-point k-mesh for the density of states): 2.5 min on 16 vCPUs (Intel Xeon).", "Our DFT code, r²SCAN+SOC single point with band energies (12 atoms, 160 k-points, bands at 21 k-points): 47 s on 16 vCPUs (Intel Xeon).", "Together these used 7.0 vCPU-hours."]}}